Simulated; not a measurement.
{"material": "amorphous Si₆₀B₂₇N₁₃ at 2.103 g/cm³", "nominal_atomic_percent": {"B": 27.0, "N": 13.0, "Si": 60.0}, "how_its_cells_were_made": "Learned potentials (NEPs) cooled 6 melts of about 100 atoms (starting temperature 2500 to 3500 K) at 5.6 to 31 K/ps, at the stated density. Of several coolings of each, the amorphous one of lowest energy was annealed by the learned potential PET-MAD. The amorphous ones were 6 from NEP89. VASP, in r²SCAN+rVV10 without spin, then relaxed each glass's atoms at 0 K. Springs hindered gas molecules from forming while it was hot. The density is an input. So fast a quench leaves far more dangling bonds than a real film has, and the composition may really crystallise or unmix.", "cell": "Number 3 of 6. One cell's values scatter about the glass's.", "atoms_in_the_cell": {"B": 27, "N": 13, "Si": 60}, "structure": {"method": "A learned potential's quench, last relaxed in r²SCAN+rVV10 by our DFT code.", "cubic_cell_side_angstrom": 11.946, "positions_angstrom": {"B": [[0.65, 0.42, 0.98], [11.37, 0.47, 5.95], [10.11, 10.17, 7.84], [8.96, 11.48, 7.39], [8.74, 11.08, 10.2], [9.4, 0.77, 9.92], [0.15, 6.89, 10.23], [9.84, 2.33, 1.14], [9.67, 2.57, 7.38], [5.13, 7.07, 1.48], [0.03, 2.03, 5.26], [11.36, 10.75, 8.96], [1.0, 5.49, 10.74], [10.48, 11.39, 10.37], [10.61, 2.53, 4.27], [10.38, 2.01, 5.89], [8.14, 0.11, 8.87], [0.01, 0.56, 2.48], [1.24, 6.22, 2.24], [10.76, 11.79, 7.48], [9.52, 1.02, 8.17], [0.16, 8.83, 5.15], [8.5, 10.29, 8.59], [9.92, 9.9, 9.61], [11.0, 0.56, 9.09], [10.74, 1.7, 2.74], [3.13, 8.77, 1.7]], "N": [[5.93, 3.49, 11.18], [1.07, 8.01, 9.98], [4.18, 8.06, 1.8], [2.46, 5.88, 11.13], [2.12, 10.48, 10.79], [10.63, 6.9, 10.14], [0.92, 7.3, 2.95], [1.97, 9.52, 1.61], [6.69, 3.93, 1.82], [3.73, 3.59, 0.78], [0.3, 9.73, 4.04], [1.58, 5.14, 1.55], [4.7, 5.8, 0.96]], "Si": [[9.64, 0.68, 4.47], [6.3, 7.31, 9.34], [7.4, 10.45, 11.56], [11.89, 11.49, 4.19], [6.37, 5.73, 5.82], [7.55, 5.27, 8.91], [0.53, 8.96, 2.45], [3.24, 9.45, 8.01], [10.55, 8.9, 6.4], [6.11, 0.52, 8.96], [0.96, 2.09, 11.82], [6.97, 9.1, 7.98], [4.93, 2.57, 10.1], [8.05, 11.36, 5.59], [0.29, 4.39, 0.4], [7.19, 7.27, 1.51], [9.76, 4.28, 3.92], [3.64, 9.62, 10.36], [4.13, 0.19, 0.9], [9.8, 8.29, 10.79], [7.58, 4.02, 10.89], [2.15, 2.51, 7.92], [8.54, 9.04, 2.51], [2.35, 5.28, 5.51], [5.37, 4.16, 0.74], [10.51, 9.16, 1.1], [8.62, 1.24, 2.19], [10.09, 4.28, 1.58], [4.26, 5.48, 6.87], [6.87, 2.62, 2.98], [9.42, 2.44, 11.05], [5.89, 2.0, 6.99], [9.71, 6.83, 6.9], [7.48, 8.08, 11.29], [5.2, 10.71, 7.45], [0.79, 6.92, 4.74], [3.1, 5.2, 0.6], [5.8, 0.12, 5.45], [7.94, 5.06, 1.07], [1.74, 2.93, 5.61], [0.83, 4.29, 9.08], [7.53, 11.12, 1.88], [7.82, 3.43, 7.14], [7.61, 7.67, 6.21], [3.31, 2.17, 11.83], [0.51, 4.61, 6.82], [5.66, 0.43, 2.87], [4.3, 3.38, 7.99], [1.16, 9.74, 9.48], [9.84, 5.83, 9.0], [4.06, 7.25, 8.42], [8.73, 9.21, 4.84], [11.13, 11.29, 0.3], [5.29, 11.19, 10.98], [2.73, 7.36, 10.29], [10.45, 3.55, 9.03], [2.03, 10.97, 0.52], [7.54, 4.01, 4.8], [10.92, 5.61, 5.38], [0.5, 1.91, 9.51]]}}, "density": {"method": "It's an input.", "g_per_cm3": 2.1}, "pressure": {"method": "The static pressure at that density, in r²SCAN+rVV10 by our DFT code.", "known_error": "It was within 1.5 GPa of VASP's in 19 films. It depends on the quench, and isn't a prediction of a deposited film's stress.", "gpa": -2.3}, "thermal_conductivity": {"method": "Calculated by the harmonic theory of Allen and Feldman, in r²SCAN+rVV10 without spin, by our plane-wave PAW DFT code. That relaxed the cell's atoms again at its volume, to 0.003 eV/Å, and found its force constants by perturbation theory, at 500 eV and the k-point (¼, ¼, ¼). They were interpolated to 4×4×4 wavevectors. The long-ranged forces of the Born charges are left out in this cell, where the filled and empty levels at that k-point, which may be a defect's, lie within 0.5 eV, and the levels there are smeared by 0.05 eV. A mode's diffusivity sums its couplings to the others by the heat flux, and we gave that sum's delta function a Gaussian's standard deviation of 1.3 meV, which is four spacings of the lower half of the modes. The modes have Bose–Einstein statistics, and the structure is frozen at every temperature. Anharmonicity, the long free paths of sound waves, any electrons' heat and a film's interfaces are left out.", "known_error": "It failed its check, and can read far too low. For 17 films of silicon nitride, silicon and carbon at room temperature, it gave a median 0.7 of the measured value, and 0.4 to 1.0 for eight in ten. It told them apart no better than one constant does. Hydrogenated silicon came out at a third of the measured value, and a bulk diamond-like carbon at under a tenth. Three carbon films read 0.8 to 1.5 at room temperature, and 0.4 to 0.9 at 100 K.", "cautions": ["Some of these results are doubtful; see the notes after them."], "at_300_k_w_per_m_k": 0.655, "along_x_y_and_z_at_300_k_w_per_m_k": [0.646, 0.702, 0.617], "by_temperature_w_per_m_k": {"100 K": 0.358, "150 K": 0.492, "200 K": 0.573, "250 K": 0.623, "300 K": 0.655, "400 K": 0.691, "500 K": 0.71, "600 K": 0.721}, "notes_on_the_results": {"cautions": ["In this cell, halving or doubling the Gaussian changes the value at 100 K by 13%."]}}, "notes_on_the_results": {"remarks": ["The cells that count have small voids, as 2% of their volume lies over 2.5 Å from any atom."]}, "run_times": ["r²SCAN+rVV10 relaxation, perturbation theory and Allen–Feldman sums in our DFT code (100 atoms): 582 s on 16 vCPUs (AMD EPYC)."]}